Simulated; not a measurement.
{"property": "binding energies and charge levels of a defect pair", "host": "SiGe, ordered as zinc blende (the real alloy is random)", "formula": "SiGe", "space_group": "F-43m", "defect": "B on a site of Ge next to an interstitial F", "symbol": "B_Ge–F_i", "method": "The defects' values and the gaps are calculated by DFT, and not measured. The main ones are the hybrid HSE06's, with r²SCAN's beside them where those were obtained. The program is the DFT code, a plane-wave PAW code, at 420 eV, with one mean-value k-point in each supercell. In every functional the cell is held at r²SCAN's lattice, and the host's sites and the distances between them are r²SCAN's. At each charge r²SCAN relaxed many starts in the small cell (sites, bonds made or broken, spins and random moves), and the best of those in the main cell. HSE06 then relaxed the best few at the charges that might be stable, with further starts where a carrier might settle on one atom. In the main cell the lowest states' energies add r²SCAN's change from that k-point to a 2×2×2 mesh. Charged cells have Kumagai and Oba's correction (Phys. Rev. B 89, 195205), by our own code, with the static permittivity. Band edges are the perfect crystal's in the same functional, a hybrid's from a coarse mesh plus r²SCAN's change to a fine one, and they aren't shifted to the measured gap. As a check of the size, r²SCAN's lowest structures were relaxed again in the large cell. There is no spin–orbit coupling, dispersion term or vibrational energy. Each run's spin is collinear and fixed. Open shells with no net spin were tried only on dangling bonds in a covalent crystal, or where some moments had turned over by themselves. Holes on separate anions were mostly tried only with parallel spins, so their net spin is undecided.", "known_error": "Against 60 measured levels of pairs, most of them in Si and none a deep one in an oxide, this method's HSE06 missed by 0.09 eV on average and by at most 0.42, so close levels or spins may be in the wrong order, and 14 of the 60 came out metastable or at or beyond a band's edge. Against 18 measured binding energies HSE06 missed by 0.21 eV on average and by at most 0.74, nearly always binding too strongly. Other functionals' values weren't checked against measurements. Levels in wide-gap oxides and nitrides are probably less sure, since they move with the share of exact exchange. The large cell moved about 95% of r²SCAN's levels and bindings by 0.09 eV or less, though it tends to move a layered host's further. Searching 61 defects again, with three times the random moves, found a lower state in HSE06 for 5 of them, by 0.2 to 0.5 eV, and at 7 of 183 stable charges.", "definitions": "The two parts are nearest neighbours of their kinds of site, and an interstitial lies beside its partner or on an atom beside it. A binding energy is the separate parts' energy less the pair's, so it's positive where they attract. At a fixed charge the parts share it in the cheapest way that their counted states allow, which may leave a hole (h⁺) or an electron (e⁻) to the crystal. At a given Fermi level each has its own stable charge, and electrons come and go at that level. A neutral defect is the lowest of its neutral state and its charged ones with their carriers given to the crystal, at the band's edge or self-trapped. Each charge has the lowest sites, shape and spin that were found for it, so a level may join states on unlike sites. Levels are thermodynamic. Stable charges, structures and unlabelled values are HSE06's. A level at or just beyond an edge is of a localised state, and may lie inside the real gap, above all where HSE06's is too narrow. Another functional's values are for the same charges, from its own valence band, and may lie outside its own gap. They're left out where no such state was obtained in it, or its lowest isn't counted. A state isn't counted if a carrier has over 30% of its weight spread on the far half of the atoms, so shallow, hydrogen-like levels are missing, and such a donor or acceptor shows as charged across the gap. Nor is one in which the host breaks down at an extreme charge, by joining its anions with more holes than the parts bring or by further atoms leaving their sites, though most that have a milder charge's shape do count, as do most pairs with v_O at +2. Such states weren't searched in full. A state's energy is its cell's less the perfect cell's, with its electrons exchanged at the valence band's top and no reservoir for its atoms. Its nearest atoms are in Å from its middle. An atom's moment is the spin in its share of the cell, which can be a neighbour's dangling bond's. A small v is a vacancy.", "notes_with_values_in_HSE06_unless_they_name_another_method": ["Some of these results are doubtful; see the notes after them."], "band_gap_eV": {"HSE06": 1.1, "r2SCAN": 0.77}, "binding_energies": {"at_fixed_charge": [{"reaction": "B_Ge(-1) + F_i(+1) → B_Ge–F_i(0)", "binding_eV": {"HSE06": 0.66, "r2SCAN": 0.65, "r2SCAN_in_the_large_cell": 0.63}}, {"reaction": "B_Ge(-1) + F_i(-1) → B_Ge–F_i(-2)", "binding_eV": {"HSE06": -0.29, "r2SCAN": -0.29, "r2SCAN_in_the_large_cell": -0.29}}], "by_fermi_level_in_HSE06": [{"fermi_level": "the valence band's top", "reaction": "B_Ge(-1) + F_i(+1) → B_Ge–F_i(0)", "binding_eV": {"HSE06": 0.66}}, {"fermi_level": "mid-gap", "reaction": "B_Ge(-1) + F_i(-1) → B_Ge–F_i(0) + 2 e⁻", "binding_eV": {"HSE06": 0.31}}, {"fermi_level": "the conduction band's bottom", "reaction": "B_Ge(-1) + F_i(-1) → B_Ge–F_i(-2)", "binding_eV": {"HSE06": -0.29}}], "between_neutral_defects_in_HSE06": {"binding_eV": {"HSE06": 1.4}, "with_their_carriers_in_the_crystal": ["B_Ge(-1)", "F_i(-1)"]}}, "stable_charges_in_HSE06": [0, -2], "charge_transition_levels": [{"transition": "(0/-2)", "above_valence_band_eV": {"HSE06": 0.85, "r2SCAN": 0.61, "r2SCAN_in_the_large_cell": 0.61}, "below_conduction_band_in_HSE06_eV": 0.25}], "levels_of_metastable_charges_between": [{"transition": "(-1/-2)", "above_valence_band_eV": {"HSE06": 0.55, "r2SCAN": 0.33}, "below_conduction_band_in_HSE06_eV": 0.54}], "parts_alone": {"B_Ge": {"stable_charges_in_HSE06": [-1], "charge_transition_levels": []}, "F_i": {"stable_charges_in_HSE06": [1, -1], "charge_transition_levels": [{"transition": "(+1/-1)", "above_valence_band_eV": {"HSE06": 0.37, "r2SCAN": 0.14, "r2SCAN_in_the_large_cell": 0.15}, "below_conduction_band_in_HSE06_eV": 0.72}], "levels_of_metastable_charges_between": [{"transition": "(+1/0)", "above_valence_band_eV": {"HSE06": 0.83}, "below_conduction_band_in_HSE06_eV": 0.26}]}}, "states": [{"method": "HSE06, with r²SCAN's change to the finer mesh in its energy", "charge": 0, "stable_for_fermi_levels_eV": [0.0, 0.85], "net_spin_μB": 0, "structure": "One B lies 0.48 Å from a 4-fold site of Ge, with 1 F at 1.63 Å and 3 Si at 2.07 Å. One F lies between the sites, with 1 B at 1.63 Å and 1 Si at 1.70 Å. Those two atoms are 1.63 Å apart.", "energy_eV": {"HSE06": 3332.916}, "of_which_Kumagai_Oba_correction_eV": 0, "nearest_atoms": ["B -0.47 -0.47 -0.47", "F 0.47 0.47 0.47", "Si 1.45 1.46 1.45", "Si -1.53 -1.52 0.96", "Si 0.96 -1.52 -1.53", "Si -1.53 0.97 -1.53", "Ge 2.67 -0.18 2.67", "Ge 2.66 2.67 -0.19", "Ge -0.19 2.67 2.66"], "next_state_found": {"method": "HSE06, with r²SCAN's change to the finer mesh in its energy", "higher_by_eV": {"HSE06": 0.07}, "net_spin_μB": 0, "structure": "One F lies between the sites, with 1 Si at 1.69 Å and 1 Ge at 1.97 Å. One B lies on a 4-fold site of Ge, with 4 Si at 2.02 to 2.09 Å. Those two atoms are 2.87 Å apart. Of the host's other atoms, these have drawn apart: Ge–Si from 2.40 to 3.64 Å."}}, {"method": "HSE06, with r²SCAN's change to the finer mesh in its energy", "charge": -1, "stable_for_fermi_levels_eV": null, "net_spin_μB": 1, "structure": "One F lies between the sites, with 1 Si at 1.63 Å. One B lies on a 4-fold site of Ge, with 4 Si at 2.02 to 2.09 Å. Those two atoms are 2.84 Å apart. Of the host's other atoms, these have drawn apart: Ge–Si from 2.40 to 3.88 Å. Its largest moments, in μB, are 0.36 on Ge.", "energy_eV": {"HSE06": 3334.057}, "of_which_Kumagai_Oba_correction_eV": 0.107}, {"method": "HSE06, with r²SCAN's change to the finer mesh in its energy", "charge": -2, "stable_for_fermi_levels_eV": [0.85, 1.1], "net_spin_μB": 0, "structure": "One F lies between the sites, with 2 Si at 1.82 to 2.30 Å. One B lies on a 4-fold site of Ge, with 4 Si at 2.06 to 2.11 Å and 1 F at 2.65 Å. Those two atoms are 2.65 Å apart.", "energy_eV": {"HSE06": 3334.609}, "of_which_Kumagai_Oba_correction_eV": 0.402, "nearest_atoms": ["F 0.06 1.32 0.06", "B -0.06 -1.32 -0.06", "Si 1.02 0.12 1.02", "Si 1.16 -2.48 -1.25", "Si -1.25 -2.48 1.16", "Si -1.25 -0.05 -1.25", "Si -1.43 2.88 1.38", "Si 1.38 2.88 -1.43", "Ge -0.04 1.46 2.77", "Ge 2.77 1.46 -0.04", "Ge -2.78 1.45 -0.05", "Ge -0.05 1.45 -2.78", "Ge -0.03 4.27 -0.03"], "next_state_found": {"method": "HSE06, with r²SCAN's change to the finer mesh in its energy", "higher_by_eV": {"HSE06": 0.11}, "net_spin_μB": 0, "structure": "One F lies between the sites, with 3 Si at 1.89 to 2.42 Å. One B lies on a 4-fold site of Ge, with 4 Si at 2.08 to 2.11 Å. Those two atoms are 2.92 Å apart."}}], "search": {"charges_tried": [-4, -3, -2, -1, 0, 1, 2], "r2SCAN_relaxations_in_the_small_cell": 427, "r2SCAN_relaxations_in_the_main_cell": 26, "HSE06_relaxations": 7}, "host_crystal": {"lattice": "relaxed in r²SCAN", "primitive_cell_Å": ["2.7725 -2.7725 0.0000", "-2.7725 0.0000 -2.7724", "2.7725 2.7725 0.0000"], "atoms_Å": ["Ge 2.7725 2.7725 0.0000", "Si 1.3863 -1.3863 -1.3862"], "static_permittivity_in_r2SCAN_xx_yy_zz": [13.0, 13.0, 13.0], "supercells": {"small": {"atoms": 64, "nearest_image_Å": 11.1}, "main": {"atoms": 216, "nearest_image_Å": 16.6, "matrix": [[3, 6, 3], [3, 0, 3], [3, 0, -3]], "k_point": [0.23, -0.23, -0.25]}, "large": {"atoms": 512, "nearest_image_Å": 22.2}}}, "notes_on_the_results": {"notes_with_values_in_HSE06_unless_they_name_another_method": ["B_Ge–F_i(0) is metastable: in r²SCAN the same atoms are 0.15 eV lower as another defect, which isn't counted and wasn't itself searched. There: One Si lies 0.53 Å from a 4-fold site of Ge, with 1 F at 1.75 Å, 2 Si at 2.33 Å and 1 Ge at 2.37 Å. One F lies between the sites, with 2 Si at 1.75 to 1.77 Å. One Ge lies on a 4-fold site of Si, with 1 Si at 2.37 Å and 3 Ge at 2.44 to 2.45 Å. One B lies on a 4-fold site of Ge, with 4 Si at 2.02 to 2.10 Å.", "In r²SCAN, at some Fermi levels, the atoms of B_Ge–F_i are lower as another defect of charge 0, which isn't counted. There: One Si lies 0.53 Å from a 4-fold site of Ge, with 1 F at 1.75 Å, 2 Si at 2.33 Å and 1 Ge at 2.37 Å. One F lies between the sites, with 2 Si at 1.75 to 1.77 Å. One Ge lies on a 4-fold site of Si, with 1 Si at 2.37 Å and 3 Ge at 2.44 to 2.45 Å. One B lies on a 4-fold site of Ge, with 4 Si at 2.02 to 2.10 Å.", "F_i(+1) is metastable: in r²SCAN the same atoms are 0.20 eV lower as another defect, which isn't counted and wasn't itself searched. There: One Si lies 0.56 Å from a 4-fold site of Ge, with 1 F at 1.76 Å, 2 Si at 2.33 Å and 1 Ge at 2.37 Å. One F lies between the sites, with 2 Si at 1.75 to 1.76 Å. One Ge lies on a 4-fold site of Si, with 1 Si at 2.37 Å and 3 Ge at 2.43 to 2.45 Å.", "In r²SCAN, at some Fermi levels, the atoms of F_i are lower as another defect of charge +1, which isn't counted. There: One Si lies 0.56 Å from a 4-fold site of Ge, with 1 F at 1.76 Å, 2 Si at 2.33 Å and 1 Ge at 2.37 Å. One F lies between the sites, with 2 Si at 1.75 to 1.76 Å. One Ge lies on a 4-fold site of Si, with 1 Si at 2.37 Å and 3 Ge at 2.43 to 2.45 Å."]}, "run_times": ["search of many r²SCAN relaxations, four at a time, in the small cell, 11 runs (64 to 65 atoms): 462 to 2,194 s each on 16 vCPUs (AMD EPYC, Intel Xeon).", "r²SCAN relaxation, in the main cell, 27 runs: 5 to 12 s each on one H100.", "HSE06 band edges, in the primitive cell (2 atoms): 12 s on 32 vCPUs (AMD EPYC).", "r²SCAN band edges, in the primitive cell, 2 runs (2 atoms): 7 to 19 s each on 32 vCPUs (AMD EPYC).", "HSE06 relaxation, in the main cell, 8 runs: 10 to 31 s each on one H100.", "r²SCAN single point, in the main cell on 2×2×2 k-points, 14 runs: 7 to 15 s each on one H100.", "r²SCAN single point, in the main cell, 6 runs: 4 to 6 s each on one H100.", "r²SCAN relaxation, in the large cell, 3 runs: 13 to 18 s each on one H100."]}